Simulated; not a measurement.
{"material": "amorphous B₆₂N₂₄H₁₄ at 2.915 g/cm³", "family": "covalent amorphous films", "design": {"base": "B", "second": "H", "second_percent": 14, "third": "N", "third_percent": 24, "fourth": null, "fourth_percent": 0, "packing": 104}, "nominal_atomic_percent": {"B": 62.0, "H": 14.0, "N": 24.0}, "method": "One cell of this glass, which learned potentials quenched from the melt and DFT then relaxed. One cell's values scatter about the glass's. Springs hindered gas molecules from forming while it was hot, and where there is Si they also hinder any O from bonding to C or H. The density is an input. So fast a quench leaves far more dangling bonds than a real film has, and the composition may really crystallise or unmix. VASP then calculated the cells in r²SCAN+rVV10 at one k-point, without spin. A cell counts as relaxed if no force is over 0.15 eV/Å. A learned potential proposes how the ions follow a strain or a field, and directions in which it slides are pinned. That can leave one cell's modulus a fifth too high. The moduli are Voigt's averages, an upper bound. Neighbours are counted within 0.4 Å of the sum of their covalent radii but not across four-membered rings, and their means are over the atoms other than hydrogen. The mean bond length averages each kind of bond's median, and leaves out bonds to hydrogen. The formation energy is from the elements' crystals and molecules, whose runs had their own cutoff and k-meshes, with no correction. The electrons' responses are plain r²SCAN's. The spectrum is of independent electrons on a finer mesh, with the empty bands raised by HSE06's shift. The index is at 633 nm, from ε∞ in a finite field, with that spectrum's dispersion. A defect's absorption can pull a cell's index below √ε∞.", "check_against_measurements": {"summary": "Against measurements on deposited films, at their measured densities, this method's mean error, and its root-mean-square error in a change, were: Young's modulus 15% high and 31% (9 cases, and 4 with no value); index 31% high and 76% (10 cases, and 7 with no value); dielectric constant κ 4% low and 23% (13 cases, and 1 with no value). Over amorphous materials of all sorts, they were 1% high and 2% for 50 bond lengths, and 1% high and 13% for 53 coordination numbers. The index did no better than predicting no change. No formation energy or thermal conductivity was compared.", "properties": {"Young's modulus": {"bar": "missed, with an error in a change of 31%, against a bar of 22% and 143% for predicting no change", "least_change_taken_as_resolved": "37%"}, "dielectric constant κ": {"bar": "missed, with an error in a change of 23%, against a bar of 15% and 40% for predicting no change", "least_change_taken_as_resolved": "27%"}, "mean bond length": {"bar": "missed, with an error in a change of 2.7% among films, against a bar of 2% and 22% for predicting no change", "least_change_taken_as_resolved": "4%"}, "mean coordination number": {"bar": "missed, with an error in a change of 13% (15% among films), against a bar of 10% and 69% for predicting no change", "least_change_taken_as_resolved": "17%"}}, "failed": {"refractive index": "an error in a change of 76%, against a bar of 3.5% and 18% for predicting no change"}}, "doubts": [], "atoms_in_the_cell": {"B": 67, "H": 15, "N": 26}, "density_g_per_cm3": 2.915, "youngs_modulus_gpa": 491.972, "mean_coordination": 4.785, "mean_bond_length_angstrom": 1.634, "formation_energy_ev_per_atom": -0.167, "pressure_gpa": 30.83, "bulk_modulus_gpa": 318.948, "shear_modulus_gpa": 197.91, "electronic_dielectric_constant": 9.987, "hse06_gap_between_levels_at_gamma_ev": 1.527, "failures": [], "structure_from_the_learned_potential": {"cubic_cell_side_angstrom": 8.567, "positions_angstrom": {"B": [[1.435, 6.08, 8.101], [0.675, 1.978, 4.999], [3.779, 7.695, 0.818], [6.953, 6.666, 3.183], [5.428, 0.538, 2.467], [4.407, 6.002, 4.316], [8.024, 2.763, 5.959], [1.774, 0.41, 8.182], [5.169, 2.528, 4.099], [6.257, 7.78, 0.479], [3.435, 3.54, 5.274], [7.241, 8.409, 6.816], [5.241, 6.573, 6.588], [0.014, 5.691, 1.632], [2.542, 7.65, 5.713], [1.86, 4.338, 5.567], [2.076, 1.831, 7.113], [6.592, 2.533, 3.21], [1.412, 7.475, 7.152], [8.431, 8.443, 8.117], [0.137, 3.505, 1.064], [3.343, 4.374, 7.891], [5.387, 8.228, 4.054], [5.78, 8.017, 7.365], [4.01, 4.826, 0.796], [5.8, 6.448, 8.155], [2.86, 0.412, 6.652], [2.266, 6.012, 2.087], [0.346, 0.372, 4.677], [7.561, 1.051, 5.583], [4.491, 1.048, 3.766], [1.378, 3.979, 3.684], [3.428, 2.664, 7.785], [5.186, 1.219, 5.29], [3.284, 4.909, 6.299], [3.791, 1.662, 0.422], [6.657, 3.666, 5.701], [1.93, 3.382, 7.951], [0.887, 6.434, 4.052], [7.592, 1.376, 7.428], [5.249, 0.907, 8.453], [3.809, 2.039, 6.258], [0.584, 1.682, 2.62], [4.581, 6.267, 2.646], [7.223, 1.325, 1.09], [7.703, 7.958, 5.301], [3.718, 6.347, 5.8], [6.292, 5.612, 1.016], [4.401, 3.667, 6.787], [5.878, 6.04, 5.078], [2.931, 7.755, 3.895], [0.028, 7.935, 2.112], [1.109, 3.029, 6.359], [2.766, 1.107, 2.106], [4.616, 0.618, 6.81], [3.946, 7.654, 6.787], [3.786, 4.727, 3.435], [8.536, 2.773, 7.531], [0.812, 7.482, 5.396], [2.916, 3.768, 1.607], [0.478, 1.467, 8.447], [8.335, 7.077, 6.709], [1.879, 4.841, 7.17], [8.088, 4.858, 5.446], [6.39, 5.463, 6.961], [6.381, 3.413, 8.331], [6.588, 2.201, 4.927]], "H": [[1.068, 7.969, 1.613], [2.398, 1.209, 4.12], [7.583, 0.711, 3.255], [3.694, 7.343, 8.106], [1.71, 2.42, 1.019], [4.729, 5.952, 8.441], [7.591, 5.696, 0.855], [5.747, 3.769, 1.763], [8.449, 4.316, 2.025], [8.082, 4.694, 7.888], [4.371, 2.409, 2.37], [6.682, 4.502, 3.796], [3.015, 2.299, 5.305], [1.582, 1.203, 2.058], [7.202, 3.469, 2.856]], "N": [[4.319, 7.319, 3.671], [6.751, 4.846, 4.75], [2.424, 4.553, 2.799], [0.902, 2.633, 3.681], [6.419, 1.485, 2.249], [2.012, 6.861, 3.266], [7.614, 8.297, 0.865], [4.262, 3.611, 4.125], [8.327, 6.518, 2.84], [5.998, 6.147, 2.329], [0.0, 0.439, 3.192], [6.607, 7.358, 4.444], [1.631, 3.405, 0.823], [6.471, 1.823, 8.395], [5.627, 4.238, 0.864], [5.114, 8.374, 1.183], [0.804, 4.962, 4.617], [3.55, 2.369, 1.771], [1.223, 5.938, 0.949], [5.883, 3.969, 6.96], [3.048, 0.685, 3.53], [2.857, 0.336, 0.754], [7.838, 5.662, 6.674], [3.626, 6.294, 1.48], [8.508, 2.008, 1.289], [7.9, 3.784, 8.405]]}}, "structure_relaxed_by_dft": {"cubic_cell_side_angstrom": 8.567, "positions_angstrom": {"B": [[1.44, 5.996, 8.042], [0.648, 2.008, 5.023], [3.783, 7.675, 0.865], [6.959, 6.684, 3.193], [5.393, 0.626, 2.488], [4.434, 6.001, 4.337], [8.118, 2.846, 6.029], [1.762, 0.411, 8.178], [5.045, 2.428, 4.18], [6.306, 7.823, 0.574], [3.415, 3.542, 5.215], [7.374, 8.494, 6.825], [5.183, 6.788, 6.657], [0.025, 5.779, 1.588], [2.458, 7.675, 5.577], [1.876, 4.364, 5.524], [2.189, 1.828, 7.035], [6.681, 2.462, 3.329], [1.471, 7.476, 7.155], [8.521, 8.421, 8.128], [0.149, 3.53, 1.102], [3.368, 4.338, 7.867], [5.333, 8.231, 4.188], [5.979, 8.05, 7.47], [4.001, 4.775, 0.764], [5.864, 6.494, 8.186], [2.78, 0.33, 6.628], [2.279, 5.995, 2.067], [0.409, 0.406, 4.674], [7.658, 1.162, 5.546], [4.411, 1.002, 3.782], [1.321, 3.981, 3.622], [3.537, 2.624, 7.744], [5.042, 1.125, 5.365], [3.277, 4.86, 6.303], [3.869, 1.582, 0.346], [6.673, 3.655, 5.685], [1.986, 3.258, 7.973], [0.872, 6.421, 4.02], [7.607, 1.472, 7.381], [5.315, 0.83, 8.423], [3.771, 2.022, 6.154], [0.553, 1.696, 2.616], [4.607, 6.286, 2.664], [7.216, 1.36, 1.104], [7.769, 7.996, 5.286], [3.634, 6.269, 5.735], [6.261, 5.617, 1.018], [4.425, 3.667, 6.729], [5.888, 6.063, 5.116], [2.898, 7.742, 3.866], [0.079, 7.952, 2.117], [1.183, 3.082, 6.428], [2.756, 1.1, 2.052], [4.661, 0.228, 6.792], [3.533, 7.428, 6.865], [3.727, 4.75, 3.507], [8.542, 2.85, 7.566], [0.796, 7.455, 5.349], [2.952, 3.745, 1.594], [0.477, 1.512, 8.457], [8.346, 7.115, 6.692], [1.84, 4.702, 7.147], [8.1, 4.843, 5.446], [6.412, 5.549, 6.961], [6.368, 3.458, 8.329], [6.451, 2.164, 4.967]], "H": [[1.122, 7.983, 1.624], [2.334, 1.185, 4.046], [7.621, 0.658, 3.283], [3.588, 7.25, 8.172], [1.731, 2.43, 1.119], [4.741, 6.188, 8.326], [7.59, 5.681, 0.85], [5.717, 3.769, 1.749], [8.459, 4.266, 2.081], [8.065, 4.739, 7.964], [4.356, 2.362, 2.367], [6.644, 4.568, 3.806], [2.925, 2.355, 5.243], [1.594, 1.305, 1.993], [7.086, 3.498, 2.922]], "N": [[4.32, 7.322, 3.686], [6.752, 4.873, 4.768], [2.43, 4.505, 2.786], [0.803, 2.649, 3.657], [6.438, 1.513, 2.291], [2.015, 6.821, 3.23], [7.664, 8.317, 0.906], [4.292, 3.603, 4.06], [8.328, 6.544, 2.819], [6.021, 6.154, 2.339], [0.046, 0.442, 3.183], [6.608, 7.415, 4.443], [1.654, 3.387, 0.845], [6.468, 1.85, 8.391], [5.593, 4.259, 0.863], [5.127, 8.393, 1.245], [0.792, 4.952, 4.587], [3.597, 2.319, 1.701], [1.227, 5.929, 0.916], [5.909, 4.041, 6.947], [2.994, 0.663, 3.455], [2.85, 0.3, 0.735], [7.858, 5.714, 6.673], [3.668, 6.248, 1.488], [8.504, 2.025, 1.283], [7.893, 3.831, 8.454]]}}, "run_times": ["melt and quenches on learned NEPs in LAMMPS, and an anneal on PET-MAD-S 1.6, 6 runs (108 to 114 atoms): 5,564 to 6,328 s each on 4 vCPUs (AMD EPYC).", "r²SCAN+rVV10 relaxation in VASP, 6 runs (108 to 114 atoms): 324 to 921 s each on 16 vCPUs (AMD EPYC, Intel Xeon).", "r²SCAN response to a field in VASP, with no result: 1,345 s on 16 vCPUs (Intel Xeon).", "r²SCAN+rVV10 elastic constants in VASP, 6 runs (108 to 114 atoms): 587 to 1,777 s each on 16 vCPUs (AMD EPYC, Intel Xeon).", "HSE06 levels in VASP, 4 runs (108 to 114 atoms): 43 to 75 s each on 16 vCPUs (AMD EPYC, Intel Xeon).", "r²SCAN optical spectrum in VASP, 4 runs (108 to 114 atoms): 154 to 330 s each on 16 vCPUs (AMD EPYC, Intel Xeon).", "r²SCAN response to a field in VASP, 3 runs (108 to 114 atoms): 593 to 1,158 s each on 16 vCPUs (AMD EPYC, Intel Xeon).", "r²SCAN+rVV10 force constants in VASP, 3 runs (108 to 114 atoms): 539 to 1,166 s each on 16 vCPUs (AMD EPYC).", "a step, with no result: 2,542 s on 16 vCPUs (AMD EPYC)."]}